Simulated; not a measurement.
{"formula": "Ba2NiPdIn4", "space_group": "Amm2", "property": "plasma frequency and Fermi velocity", "method": {"name": "r²SCAN", "program": "The DFT code and BoltzTraP2 26.3.1", "known_error": "In our tests on 28 metals, its plasma frequencies missed the measured ones by 13% in the median and were mostly too high, most of all in the magnets Fe and FeSn, at 1.7 and 2.6 times the measured."}, "notes": ["BoltzTraP2 interpolated the bands from 1145 irreducible k-points. The sums over the Fermi surface are at 300 K, without spin–orbit coupling. The plasma frequency is Drude's, unscreened. All electrons are taken to have one mean free path λ, which isn't calculated. Correlations that make electrons heavier are left out."], "values": {"plasma_frequency_eV": 3.41, "rms_fermi_velocity_1e5_m_per_s": 4.97, "resistivity_times_mean_free_path_1e-16_ohm_m2": 22.2, "lowest_plasma_frequency_eV": 3.24, "highest_plasma_frequency_eV": 3.67, "resistivity_times_mean_free_path_along_best_axis_1e-16_ohm_m2": 19.7, "resistivity_times_mean_free_path_along_worst_axis_1e-16_ohm_m2": 23.8}, "structure": {"cell": {"a": 7.92, "b": 4.498, "c": 11.995}, "sites": [["Ba", "2a", 0, 0, 0], ["Ba", "2b", 0.5, 0, 0.0876], ["Ni", "2a", 0, 0, 0.2671], ["Pd", "2b", 0.5, 0, 0.8184], ["In", "4c", 0.1847, 0, 0.7146], ["In", "4c", 0.2987, 0, 0.369]], "relaxed_in": "r²SCAN", "starting_structure": "a calculated one from the Open Quantum Materials Database"}, "ground_state": {"method": "r²SCAN", "program": "dft", "energy_above_hull_meV_per_atom": 45, "magnetic_order": "none"}, "notes_on_the_results": {"notes": ["The plasma frequency is 3.67 eV along b, 3.31 along a and 3.24 along c, with a root mean square of 3.41. On their own k-mesh, these sums have 0.48 states per eV and atom at the Fermi level.", "The resistivity times λ is 19.7 × 10⁻¹⁶ Ω m² along b, 23.4 along a and 23.8 along c, with a harmonic mean of 22.2."]}, "run_times": {"this_property": ["r²SCAN single point with band energies (8 atoms, 240 k-points, bands at 83 k-points): 28 s on 4 vCPUs (AMD EPYC).", "r²SCAN single point with band energies, 6 runs (8 atoms, 240 k-points): from 15 s (bands at 172 k-points) to 46 s (bands at 1,145 k-points) on 16 vCPUs (AMD EPYC), summing to 2.4 min.", "BoltzTraP2, band interpolation and Boltzmann transport, 4 runs (8 atoms, 6 bands): from 3 s (83 irreducible k-points) to 10 s (1,145 irreducible k-points) on 4 vCPUs (AMD EPYC), summing to 21 s.", "Together these used 41 vCPU-minutes."]}}